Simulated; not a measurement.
{"formula": "CoSi", "space_group": "Pnma", "property": "band gap and magnetic moments under pressure", "method": {"name": "r²SCAN, from cells of slightly less and more volume with the shape and atoms relaxed, at 0 K", "program": "dft", "known_error": "In our tests of r²SCAN on nine mostly stiff crystals without moments, the gap's dE/d ln V was on average 1.0 eV from the measured one and its dE/dP 7 meV per GPa, though a soft crystal's error per GPa can be many times that, and those tests say nothing of a magnet's slopes."}, "notes": ["The remaining notes are on the crystal's structure and ground state.", "r²SCAN puts the magnetic metals Cr, Fe and Co too low in energy beside many of their compounds, so one that has been made can seem unstable, most of all where that element is among its competing phases.", "r²SCAN can choose the wrong magnetic order, or give one to a crystal that really has none."], "caution": "The crystal's structure or ground state is in some doubt; see the notes after the results.", "structure": {"cell": {"a": 5.272, "b": 2.928, "c": 5.953}, "sites": [["Co", "4c", 0.0032, 0.25, 0.198], ["Si", "4c", 0.1874, 0.25, 0.5607]], "relaxed_in": "r²SCAN", "starting_structure": "a calculated one from the Alexandria database"}, "values": {"gap_slope_with_pressure_meV_per_GPa": -18.7, "gap_slope_with_log_volume_eV": 3.52, "least_direct_gap_slope_with_log_volume_eV": 1.19, "log_moment_slope_with_log_volume": 2.75, "hydrostatic_bulk_modulus_GPa": 188}, "measured": ["Measured on CoSi (P213): bulk modulus 207 GPa."], "ground_state": {"method": "r²SCAN", "program": "dft", "energy_above_hull_meV_per_atom": 53, "band_gap_eV": 0.1, "magnetic_order": "antiferromagnetic"}, "notes_on_the_results": {"notes": ["With 1% less and more volume (steps of 0.01 in ln V), and the shape and atoms relaxed, in the same magnetic order, the pressure changes by +1.93 and −1.84 GPa, which is a bulk modulus of 188 GPa. Each 1% of volume changes a by 0.23%, b by 0.53% and c by 0.25%.", "The r²SCAN gap changes by −35 meV when squeezed and by +36 meV when stretched, so dE/d ln V is 3.52 eV and dE/dP is −18.7 meV per GPa.", "The least direct gap changes by −12 meV when squeezed and by +12 meV when stretched, so its dE/d ln V is 1.19 eV and its dE/dP is −6.3 meV per GPa.", "The integral of the spin density's size, which is 0.41 μB per atom, changes by −2.74% when squeezed and by +2.77% when stretched, so d ln m/d ln V is 2.75.", "The remaining notes are on the crystal's structure and ground state.", "The crystal lies 53 meV per atom above another structure of this formula, a measured one (COD 1010036) in space group P2_13.", "Calculated moments can open a gap as narrow as this crystal's in one that is really a metal, as r²SCAN's do in TaSe₂, though a real gap may also be wider."]}, "run_times": {"this_property": ["r²SCAN relaxation in a fixed cell, 6 runs (8 atoms, 400 k-points, spin-polarised): from 10 s (1 step) to 29 s (4 steps) on 16 vCPUs (Intel Xeon), summing to 2.0 min.", "r²SCAN single point with band energies, 3 runs (8 atoms, 400 k-points, spin-polarised): from 30 s (bands at 393 k-points) to 31 s (bands at 249 k-points) on 16 vCPUs (Intel Xeon), summing to 92 s.", "Together these used 57 vCPU-minutes."]}}